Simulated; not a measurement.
{"formula": "Ir", "space_group": "Fm-3m", "property": "relaxed structure and ground state", "method": {"name": "BLYP", "program": "dft", "in_general": "The crystal is relaxed with density functional theory in a plane-wave PAW code, using BLYP, a GGA functional, with spin. DFT starts from a learned potential's guess (PET-MAD or PET-OMat) where that lies near the starting structure, and from the starting structure too where the guess goes far. A few collinear magnetic orders are tried wherever a moment survives, and the relaxation keeps the starting symmetry unless such an order lowers it. All this is at 0 K, for perfectly ordered crystals, without zero-point energy, spin–orbit coupling, a Hubbard U or long-range dispersion forces."}, "values": {"volume_Å3_per_atom": 15.24, "density_g_per_cm3": 20.94, "formation_energy_eV_per_atom": 0.0, "band_gap_eV": 0.0, "magnetic_order": "none"}, "structure": {"cell": {"a": 3.936}, "sites": [["Ir", "4a", 0, 0, 0]], "relaxed_in": "BLYP", "starting_structure": "a measured one from the Crystallography Open Database", "before_relaxation": {"space_group": "Fm-3m", "cell": {"a": 3.839}, "sites": [["Ir", "4a", 0, 0, 0]]}}, "measured": ["Measured at an unlisted temperature: a = 3.839 Å (Wyckoff, Crystal Structures, volume 1, 1963; COD 9008470). The relaxed volume is 7.8% larger."], "notes_on_the_results": {"notes": ["Relaxed Ir: space group Fm-3m, 1 atom in the primitive cell, 15.24 Å³ per atom, 20.94 g/cm³", "Neighbours: Ir has 12 Ir at 2.78 Å [cuboctahedron].", "Formation energy: 0.000 eV per atom, from fcc Ir (space group Fm-3m).", "Magnetism: no moments. No lower state came from starting with parallel or opposed spins.", "Band gap (BLYP): none, so it is a metal. The density of states at the Fermi level, averaged over about 0.1 eV, is 1.01 per eV per atom."]}, "run_times": {"this_calculation": ["BLYP single point, 6 runs: from 1 s (1 atom, 15×15×15 k-mesh, light settings) to 6 s (2 atoms, 1,728 k-points, spin-polarised, light settings) on 4 vCPUs, summing to 16 s.", "BLYP relaxation, 2 runs (1 atom): 4 s (24×24×24 k-mesh, 4 steps) and 8 s (18×18×18 k-mesh, 6 steps) on 4 vCPUs.", "BLYP single point with band energies (1 atom, 14×14×14 k-mesh, bands at 376 k-points): 1 s on 4 vCPUs (AMD EPYC).", "Together these used 1.9 vCPU-minutes."]}}